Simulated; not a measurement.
{"formula": "Cu2HfSe3", "space_group": "C2/m", "property": "point defect", "of": {"defect": "As on Se's site", "site": ["Se", "4i", 0.2459, 0, 0.2153]}, "method": {"name": "HSE06 supercell at one k-point, with the atoms held where r²SCAN left them after a search in PBEsol, and corrected for its size", "program": "VASP 6.6.1, with our DFT code for the band gap and the permittivities, and pydefect 0.10.1 for the correction"}, "notes": ["Only the nearest neighbours are listed, so longer bonds may be left out.", "The remaining notes are on the crystal's structure and ground state.", "r²SCAN puts Cu's and Ag's filled d levels too high, so such a compound's gap is typically 0.6 to 1.1 eV too narrow, and can close."], "caution": "Some of these results are doubtful; see the notes after them.", "values": {"host_band_gap_eV": 1.27, "stable_charges": [0, -1], "transition_levels": [{"charges": "0/-1", "above_valence_band_eV": null, "below_conduction_band_eV": null}]}, "structure": {"cell": {"a": 19.151, "b": 3.855, "c": 6.842, "beta": 96.83}, "sites": [["Cu", "4i", 0.045, 0, 0.1596], ["Cu", "4i", 0.2906, 0, 0.5587], ["Hf", "4i", 0.3524, 0, 0.9525], ["Se", "4i", 0.0848, 0, 0.8328], ["Se", "4i", 0.2459, 0, 0.2153], ["Se", "4i", 0.4161, 0, 0.6451]], "relaxed_in": "r²SCAN", "starting_structure": "a calculated one, made by putting other elements into a structure from the Materials Project or the Crystallography Open Database and relaxing it with the learned potential PET-OMat"}, "ground_state": {"method": "r²SCAN", "program": "our DFT code", "energy_above_hull_meV_per_atom": 0, "magnetic_order": "none"}, "notes_on_the_results": {"notes": ["Charges from +1 to −1 were calculated, in a supercell of 48 atoms whose images lie 10.3 Å apart. There, at one mean-value k-point, away from Γ, VASP relaxed ten defect structures with PBEsol, and then, with r²SCAN, the best at each charge that the defect held. A relaxation stops, often at its first step in the second functional, once it is predicted to gain under 4 meV more in the first or 8 meV in the second, and that gain is counted. One that runs out of steps may have up to 50 meV left. The size correction (after Kumagai and Oba) uses a static permittivity of 10 to 22 by axis. Of three sites it is on the one that is lowest at a charge of −1, by 0.60 and 0.79 eV in PBEsol. Its other charges were started only there, and on another site its levels may differ.", "VASP then ran HSE06 on two of the defect's structures and on the perfect cell, with the atoms held. Those are the states that were stable in r²SCAN or might become so, and the hybrid hasn't tested any other charge. The valence-band top is the perfect cell's highest level, moved by r²SCAN's step from its k-point to the true top, and the gap of 1.3 eV is HSE06's by our DFT code. These values leave out spin–orbit coupling, which narrows the ground state's gap by 0.04 eV.", "A carrier is widely spread in the hybrid. In so small a cell its exchange with itself and the size correction then make its level too deep, so that isn't settled. In our tests such acceptors came out 0.15 to 0.35 eV deeper than measured.", "As the Fermi level rises through the gap, the defect's charge goes from 0 to −1. (0/−1) isn't settled, and came out 0.24 eV above the valence-band top and 1.03 eV below the conduction-band bottom. No positive state was found to be stable in the gap.", "Counting from the valence-band top, the study from r²SCAN's energies, in the same gap, has (0/−1) shallow, about 0.04 eV from the valence-band top by a hydrogen-like model.", "At a charge of −1, it has 3 Cu at 2.39 to 2.53 Å and 3 Hf at 2.79 Å, where Se had 3 Cu at 2.40 to 2.62 Å and 3 Hf at 2.84 to 2.87 Å. At a charge of 0, with one unpaired electron, it has 3 Cu at 2.39 to 2.52 Å and 3 Hf at 2.80 Å, where Se had 3 Cu at 2.40 to 2.62 Å and 3 Hf at 2.84 to 2.87 Å.", "At a charge of 0 a carrier has a wide orbital, which in so small a cell gains up to 0.13 eV too much by exchange with itself, so it may be bound that much less."], "on_the_method": {"known_error": "Only two deep acceptors' levels were checked, which were 0.06 and 0.13 eV deeper than measured."}}, "run_times": {"this_property": ["Our DFT code, r²SCAN single point (12 atoms, 36 k-points): 31 s on 4 vCPUs (Intel Xeon).", "Our DFT code, HSE06 single point with band energies (12 atoms, 64 k-points, bands at 3 k-points): 5.1 min on 16 vCPUs (Intel Xeon).", "Our DFT code, r²SCAN single point with band energies (12 atoms, 100 k-points, bands at 4 k-points): 23 s on 4 vCPUs (Intel Xeon).", "Our DFT code, r²SCAN DFPT Γ-point phonons, permittivity and Born charges with their ground state (12 atoms, 135 k-points, 600-point k-mesh for the density and further k-points of its own for the field's response): 11 min on 16 vCPUs (Intel Xeon).", "pydefect, finite-size charge corrections, 10 runs: 2 s each on 4 vCPUs, summing to 20 s.", "Its runs, timed or not, include those on the perfect crystal, and the semilocal search for the defect's structures."]}}